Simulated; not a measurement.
{"material": "amorphous CaZrO₃ on Ge", "family": "amorphous insulators on silicon, germanium and other cubic channels", "design": {"channel": "Ge", "host": "Ca", "guest": "Zr", "share": 0.5, "nitrogen": 0}, "what": "one periodic stack of amorphous CaZrO₃ and Ge(001), with two interfaces", "formula": "Ca25Zr25Ge88O91", "method": "A stack is periodic, with two abrupt interfaces on Ge(001), and has no native oxide, interlayer, hydrogen or fixed charge. The insulator has just enough extra anions to take the electrons of the faces' cut bonds. The insulator was melted and quenched between the faces by the learned potential PET-MAD, with every mass set to 25 u, under restraints that keep the channel whole, its back bonds free of anions, the anions apart and the film unpolarised. Then r²SCAN relaxed it for up to about eight steps at one k-point, with the channel's inner planes held, and lined up the two sides by the potentials at their atoms. The insulator's edges are medians over 6 cells of the glass alone, which PET-MAD quenched and r²SCAN relaxed. They are from PBE0 with 1/ε∞ of exact exchange, in one snapshot of PET-MAD's zero-point and 300 K vibrations. The channel's edges are HSE06's at r²SCAN's lattice, with the valence edge raised as spin–orbit coupling raises r²SCAN's. The code is our DFT code, but for the channel's lattice and spin–orbit shift and the glass's ε∞, which are VASP's.", "check_against_measurements": {"summary": "This method failed its check, against internal photoemission from one group on 12 channels and photoemission from seven groups on silicon. Between channels, a change in the insulator's conduction edge over the channel's valence edge was 0.68 eV off (root mean square), where 0.5 was allowed and predicting no change gives 0.70. A change of insulator was 0.69 eV off for electrons, against 0.64, and 0.87 for holes, against 0.92. Without silica, both were about twice as far off as predicting no change. Against internal photoemission, the conduction edges of insulators other than silica lay 0.5 eV too low on silicon, on average, and 0.5 eV too high on germanium. Barriers for holes were 0.7 eV too high on average, and Al₂O₃'s and HfO₂'s on silicon 0.9 to 2.3 eV too high. Nine of the alloy channels weren't compared, SiGe among them. The channel's gap, which the barrier for electrons subtracts, is unchecked, as are the density, the permittivity and the bonds.", "properties": {}}, "caveats": ["The potential feels no long-range field, and it sets where the ions near the interface end up, and so the interface's dipole. Melting eight pairs again in r²SCAN moved their mean barriers by up to 0.7 eV, and the standard errors leave that out.", "A stack has a gap if r²SCAN gives it over 0.3 eV at its one k-point. The others are averaged in, and the mean is unsound if they are the majority.", "By our own rule, a cell is partly crystallised if its cations' strongest Bragg peak is over half a perfect crystal's. Glassy ones have 0.15 to 0.4 of it, and some lie between.", "The hybrid's gaps of these glasses can miss those of real films by about 2 eV either way. Silica's is 9.9 eV against a measured 8.9 (Afanas'ev and Stesmans, 2000)."], "this_stack": {"electron_barrier_ev": 1.845, "hole_barrier_ev": 3.39, "r2scan_gap_at_one_k_point_ev": 0.752}, "mean_of_all_stacks": {"electron_barrier_ev": 2.58, "hole_barrier_ev": 2.653, "percent_with_a_gap": 100.0}, "partly_crystallised": false, "strongest_bragg_peak_of_the_cations": 0.242, "mean_atom_of_the_channel_faces": {"bonds_to_insulator_anions": 2.062, "bonds_to_insulator_cations": 0.0, "bonds_along_the_face": 0.0, "share_with_under_four_bonds": 0.0}, "largest_force_left_ev_angstrom": 0.355, "quench_ps": 13.8, "structure_from_learned_potential": {"lattice_angstrom": [[11.361, 0.0, 0.0], [0.0, 11.361, 0.0], [0.0, 0.0, 33.704]], "sites_fractional": [["Ge", 0.9795, 0.9848, 0.4247], ["Ge", 0.2831, 0.2483, 0.4302], ["Ge", 0.0278, 0.5128, 0.4241], ["Ge", 0.2157, 0.7436, 0.4249], ["Ge", 0.5191, 0.02, 0.4138], ["Ge", 0.7306, 0.2316, 0.427], ["Ge", 0.4805, 0.472, 0.4242], ["Ge", 0.7736, 0.7578, 0.4196], ["Ge", 0.1388, 0.3671, 0.3853], ["Ge", 0.3747, 0.1298, 0.3765], ["Ge", 0.1181, 0.8791, 0.3793], ["Ge", 0.3671, 0.6246, 0.3853], ["Ge", 0.6276, 0.374, 0.3816], ["Ge", 0.8726, 0.1271, 0.383], ["Ge", 0.6305, 0.8697, 0.3787], ["Ge", 0.8848, 0.6157, 0.3796], ["Ge", 0.0032, 0.2515, 0.3411], ["Ge", 0.2483, 0.9999, 0.3377], ["Ge", 0.999, 0.7498, 0.3371], ["Ge", 0.2508, 0.498, 0.3396], ["Ge", 0.5031, 0.2537, 0.3368], ["Ge", 0.7526, 0.0012, 0.3378], ["Ge", 0.4958, 0.7451, 0.3398], ["Ge", 0.7505, 0.4992, 0.3387], ["Ge", 0.125, 0.125, 0.2949], ["Ge", 0.375, 0.375, 0.2949], ["Ge", 0.125, 0.625, 0.2949], ["Ge", 0.375, 0.875, 0.2949], ["Ge", 0.625, 0.125, 0.2949], ["Ge", 0.875, 0.375, 0.2949], ["Ge", 0.625, 0.625, 0.2949], ["Ge", 0.875, 0.875, 0.2949], ["Ge", 0.0, 0.0, 0.2528], ["Ge", 0.25, 0.25, 0.2528], ["Ge", 0.0, 0.5, 0.2528], ["Ge", 0.25, 0.75, 0.2528], ["Ge", 0.5, 0.0, 0.2528], ["Ge", 0.75, 0.25, 0.2528], ["Ge", 0.5, 0.5, 0.2528], ["Ge", 0.75, 0.75, 0.2528], ["Ge", 0.125, 0.375, 0.2107], ["Ge", 0.375, 0.125, 0.2107], ["Ge", 0.125, 0.875, 0.2107], ["Ge", 0.375, 0.625, 0.2107], ["Ge", 0.625, 0.375, 0.2107], ["Ge", 0.875, 0.125, 0.2107], ["Ge", 0.625, 0.875, 0.2107], ["Ge", 0.875, 0.625, 0.2107], ["Ge", 0.0, 0.25, 0.1685], ["Ge", 0.25, 0.0, 0.1685], ["Ge", 0.0, 0.75, 0.1685], ["Ge", 0.25, 0.5, 0.1685], ["Ge", 0.5, 0.25, 0.1685], ["Ge", 0.75, 0.0, 0.1685], ["Ge", 0.5, 0.75, 0.1685], ["Ge", 0.75, 0.5, 0.1685], ["Ge", 0.125, 0.125, 0.1264], ["Ge", 0.375, 0.375, 0.1264], ["Ge", 0.125, 0.625, 0.1264], ["Ge", 0.375, 0.875, 0.1264], ["Ge", 0.625, 0.125, 0.1264], ["Ge", 0.875, 0.375, 0.1264], ["Ge", 0.625, 0.625, 0.1264], ["Ge", 0.875, 0.875, 0.1264], ["Ge", 0.9976, 0.0069, 0.0816], ["Ge", 0.2542, 0.25, 0.0826], ["Ge", 0.0004, 0.5026, 0.0833], ["Ge", 0.2509, 0.7524, 0.0867], ["Ge", 0.507, 0.9953, 0.0841], ["Ge", 0.7564, 0.2448, 0.0832], ["Ge", 0.5086, 0.4924, 0.0815], ["Ge", 0.7514, 0.7514, 0.0821], ["Ge", 0.1337, 0.3838, 0.0421], ["Ge", 0.3897, 0.125, 0.0425], ["Ge", 0.1417, 0.8873, 0.0444], ["Ge", 0.3838, 0.6366, 0.0468], ["Ge", 0.6419, 0.3631, 0.0367], ["Ge", 0.8709, 0.127, 0.035], ["Ge", 0.6397, 0.886, 0.0387], ["Ge", 0.8796, 0.6311, 0.039], ["Ge", 0.0012, 0.2754, 0.9983], ["Ge", 0.2885, 0.9871, 0.9991], ["Ge", 0.028, 0.7565, 0.0035], ["Ge", 0.246, 0.5355, 0.0036], ["Ge", 0.5255, 0.2157, 0.9944], ["Ge", 0.734, 0.012, 0.9807], ["Ge", 0.4972, 0.764, 0.0018], ["Ge", 0.787, 0.4787, 0.9949], ["O", 0.7379, 0.3629, 0.6], ["Ca", 0.8902, 0.8436, 0.5069], ["O", 0.602, 0.3145, 0.8188], ["O", 0.9008, 0.6618, 0.9303], ["Ca", 0.1849, 0.9963, 0.5014], ["O", 0.417, 0.8427, 0.8928], ["Ca", 0.0257, 0.0341, 0.8301], ["O", 0.4907, 0.9932, 0.5468], ["O", 0.717, 0.8739, 0.9529], ["Zr", 0.5679, 0.7128, 0.6568], ["O", 0.9405, 0.9579, 0.8859], ["Zr", 0.8988, 0.3571, 0.6285], ["O", 0.2727, 0.1667, 0.4743], ["O", 0.5899, 0.5376, 0.5629], ["O", 0.8126, 0.9835, 0.5483], ["O", 0.5406, 0.7318, 0.5255], ["Ca", 0.654, 0.8646, 0.566], ["O", 0.8398, 0.2491, 0.6772], ["O", 0.6399, 0.9695, 0.8767], ["Ca", 0.2894, 0.1744, 0.7292], ["O", 0.2157, 0.05, 0.7738], ["Ca", 0.0471, 0.0403, 0.9401], ["Zr", 0.8624, 0.9455, 0.7521], ["O", 0.3703, 0.1132, 0.6178], ["O", 0.9803, 0.4476, 0.4667], ["Ca", 0.1272, 0.5272, 0.6317], ["Ca", 0.4193, 0.6378, 0.5725], ["Ca", 0.8841, 0.6974, 0.6605], ["O", 0.0078, 0.8868, 0.7818], ["Zr", 0.5081, 0.3089, 0.7656], ["O", 0.7102, 0.6063, 0.6408], ["O", 0.7208, 0.5007, 0.948], ["Zr", 0.3203, 0.0847, 0.8262], ["Zr", 0.5176, 0.4603, 0.8414], ["O", 0.4293, 0.6123, 0.6379], ["Ca", 0.4984, 0.6629, 0.7566], ["O", 0.1509, 0.4432, 0.8187], ["Zr", 0.389, 0.9502, 0.5923], ["O", 0.9014, 0.4874, 0.6685], ["O", 0.1855, 0.8575, 0.7136], ["O", 0.6323, 0.5321, 0.8765], ["Ca", 0.5063, 0.4833, 0.9395], ["O", 0.4968, 0.8182, 0.6101], ["O", 0.5473, 0.5648, 0.7006], ["O", 0.1792, 0.6379, 0.8936], ["O", 0.5616, 0.3328, 0.6658], ["Zr", 0.7807, 0.9818, 0.6576], ["O", 0.3968, 0.4059, 0.8799], ["O", 0.7789, 0.4651, 0.5256], ["Zr", 0.9548, 0.0594, 0.5697], ["Zr", 0.7525, 0.5478, 0.5845], ["Ca", 0.5316, 0.2406, 0.606], ["O", 0.6543, 0.1003, 0.6406], ["O", 0.6795, 0.3094, 0.74], ["O", 0.3748, 0.2228, 0.7933], ["O", 0.1538, 0.1207, 0.6771], ["O", 0.9333, 0.1181, 0.7452], ["Zr", 0.1508, 0.7869, 0.5841], ["Ca", 0.7913, 0.2143, 0.7893], ["O", 0.5905, 0.0854, 0.9652], ["Ca", 0.0563, 0.525, 0.9327], ["O", 0.3935, 0.8757, 0.9799], ["Zr", 0.7982, 0.5645, 0.8948], ["O", 0.1342, 0.1288, 0.5788], ["O", 0.718, 0.8332, 0.6399], ["O", 0.2131, 0.6264, 0.5778], ["O", 0.3172, 0.7515, 0.778], ["Ca", 0.4145, 0.8443, 0.4983], ["O", 0.4536, 0.2921, 0.9573], ["O", 0.0664, 0.3079, 0.6422], ["O", 0.8366, 0.0708, 0.946], ["O", 0.5507, 0.5306, 0.4663], ["O", 0.9232, 0.4558, 0.8779], ["O", 0.4565, 0.9796, 0.4584], ["Zr", 0.3874, 0.8032, 0.8325], ["O", 0.2357, 0.9119, 0.834], ["O", 0.1632, 0.1748, 0.8533], ["O", 0.7749, 0.6973, 0.5512], ["O", 0.7851, 0.7465, 0.8684], ["O", 0.5064, 0.1458, 0.7274], ["O", 0.7221, 0.0311, 0.7144], ["O", 0.011, 0.0091, 0.4748], ["Ca", 0.7087, 0.4587, 0.6897], ["O", 0.3899, 0.6164, 0.8452], ["Ca", 0.9856, 0.426, 0.5285], ["O", 0.3021, 0.5108, 0.9561], ["O", 0.4497, 0.9688, 0.8082], ["Zr", 0.1839, 0.8777, 0.7706], ["O", 0.155, 0.3869, 0.8964], ["O", 0.396, 0.3533, 0.4456], ["O", 0.9906, 0.8556, 0.9641], ["O", 0.056, 0.7326, 0.6334], ["O", 0.4726, 0.4803, 0.7831], ["O", 0.4042, 0.1001, 0.8835], ["O", 0.9005, 0.884, 0.6956], ["Ca", 0.3085, 0.7238, 0.9354], ["Zr", 0.0562, 0.3264, 0.8523], ["Zr", 0.0131, 0.2151, 0.7017], ["O", 0.1378, 0.652, 0.9837], ["O", 0.9428, 0.4946, 0.5903], ["Zr", 0.6502, 0.6102, 0.507], ["O", 0.0403, 0.899, 0.5522], ["O", 0.9059, 0.2372, 0.5595], ["O", 0.6094, 0.1337, 0.4374], ["O", 0.1155, 0.6335, 0.4425], ["Zr", 0.2523, 0.5149, 0.8637], ["O", 0.0798, 0.2271, 0.9572], ["O", 0.249, 0.0414, 0.9524], ["Ca", 0.2247, 0.4596, 0.7517], ["O", 0.9186, 0.2165, 0.8412], ["O", 0.7462, 0.7149, 0.4691], ["O", 0.4978, 0.8017, 0.7029], ["O", 0.9219, 0.4053, 0.9789], ["Zr", 0.7445, 0.2932, 0.5349], ["O", 0.2559, 0.5473, 0.69], ["O", 0.1125, 0.3075, 0.7342], ["Ca", 0.2841, 0.2428, 0.9211], ["Ca", 0.7938, 0.1042, 0.881], ["Ca", 0.2991, 0.7441, 0.6779], ["Zr", 0.4975, 0.9835, 0.9113], ["Zr", 0.6453, 0.1936, 0.693], ["O", 0.5846, 0.2431, 0.5428], ["O", 0.3764, 0.3592, 0.7232], ["O", 0.9297, 0.032, 0.6278], ["Zr", 0.4064, 0.4565, 0.6725], ["O", 0.875, 0.869, 0.4365], ["O", 0.2456, 0.8745, 0.6266], ["O", 0.7921, 0.0166, 0.8109], ["O", 0.7291, 0.8374, 0.7688], ["O", 0.5006, 0.6738, 0.9603], ["Zr", 0.8604, 0.8351, 0.9199], ["O", 0.2869, 0.8698, 0.5505], ["O", 0.5588, 0.7643, 0.8153], ["O", 0.2412, 0.8236, 0.4679], ["Ca", 0.482, 0.1439, 0.4968], ["Zr", 0.6996, 0.8582, 0.8296], ["Ca", 0.5519, 0.9519, 0.7463], ["O", 0.3166, 0.3551, 0.63], ["Zr", 0.2137, 0.2022, 0.6245], ["Ca", 0.082, 0.9281, 0.6645], ["O", 0.7664, 0.2577, 0.4769]]}, "structure_after_r2scan": {"lattice_angstrom": [[11.361, 0.0, 0.0], [0.0, 11.361, 0.0], [0.0, 0.0, 33.704]], "sites_fractional": [["Ge", 0.9723, 0.9811, 0.4229], ["Ge", 0.278, 0.2462, 0.4268], ["Ge", 0.0241, 0.514, 0.4248], ["Ge", 0.2102, 0.7471, 0.424], ["Ge", 0.5198, 0.0139, 0.4133], ["Ge", 0.725, 0.2306, 0.4252], ["Ge", 0.4725, 0.4717, 0.4223], ["Ge", 0.7672, 0.7532, 0.4184], ["Ge", 0.1327, 0.3681, 0.3855], ["Ge", 0.3751, 0.1237, 0.3761], ["Ge", 0.1144, 0.879, 0.3783], ["Ge", 0.3625, 0.6264, 0.3853], ["Ge", 0.6235, 0.3753, 0.3814], ["Ge", 0.8689, 0.1271, 0.3825], ["Ge", 0.629, 0.8668, 0.3774], ["Ge", 0.8817, 0.6134, 0.3797], ["Ge", 0.0014, 0.2506, 0.3402], ["Ge", 0.2467, 0.9985, 0.3366], ["Ge", 0.996, 0.748, 0.3366], ["Ge", 0.2484, 0.4974, 0.3393], ["Ge", 0.5018, 0.2516, 0.3365], ["Ge", 0.7517, 0.9998, 0.3371], ["Ge", 0.4936, 0.7432, 0.3388], ["Ge", 0.7485, 0.4978, 0.3377], ["Ge", 0.125, 0.125, 0.2949], ["Ge", 0.375, 0.375, 0.2949], ["Ge", 0.125, 0.625, 0.2949], ["Ge", 0.375, 0.875, 0.2949], ["Ge", 0.625, 0.125, 0.2949], ["Ge", 0.875, 0.375, 0.2949], ["Ge", 0.625, 0.625, 0.2949], ["Ge", 0.875, 0.875, 0.2949], ["Ge", 0.0, 0.0, 0.2528], ["Ge", 0.25, 0.25, 0.2528], ["Ge", 0.0, 0.5, 0.2528], ["Ge", 0.25, 0.75, 0.2528], ["Ge", 0.5, 0.0, 0.2528], ["Ge", 0.75, 0.25, 0.2528], ["Ge", 0.5, 0.5, 0.2528], ["Ge", 0.75, 0.75, 0.2528], ["Ge", 0.125, 0.375, 0.2107], ["Ge", 0.375, 0.125, 0.2107], ["Ge", 0.125, 0.875, 0.2107], ["Ge", 0.375, 0.625, 0.2107], ["Ge", 0.625, 0.375, 0.2107], ["Ge", 0.875, 0.125, 0.2107], ["Ge", 0.625, 0.875, 0.2107], ["Ge", 0.875, 0.625, 0.2107], ["Ge", 0.0, 0.25, 0.1685], ["Ge", 0.25, 0.0, 0.1685], ["Ge", 0.0, 0.75, 0.1685], ["Ge", 0.25, 0.5, 0.1685], ["Ge", 0.5, 0.25, 0.1685], ["Ge", 0.75, 0.0, 0.1685], ["Ge", 0.5, 0.75, 0.1685], ["Ge", 0.75, 0.5, 0.1685], ["Ge", 0.125, 0.125, 0.1264], ["Ge", 0.375, 0.375, 0.1264], ["Ge", 0.125, 0.625, 0.1264], ["Ge", 0.375, 0.875, 0.1264], ["Ge", 0.625, 0.125, 0.1264], ["Ge", 0.875, 0.375, 0.1264], ["Ge", 0.625, 0.625, 0.1264], ["Ge", 0.875, 0.875, 0.1264], ["Ge", 0.9973, 0.006, 0.0822], ["Ge", 0.252, 0.2504, 0.0832], ["Ge", 0.9975, 0.5038, 0.0833], ["Ge", 0.2501, 0.7521, 0.0865], ["Ge", 0.5053, 0.994, 0.0838], ["Ge", 0.7549, 0.2442, 0.0835], ["Ge", 0.5051, 0.4931, 0.0819], ["Ge", 0.7484, 0.7526, 0.0816], ["Ge", 0.1249, 0.3783, 0.0423], ["Ge", 0.3814, 0.1205, 0.0426], ["Ge", 0.1353, 0.8827, 0.0432], ["Ge", 0.3772, 0.6321, 0.0455], ["Ge", 0.6324, 0.3574, 0.0371], ["Ge", 0.8659, 0.1203, 0.0359], ["Ge", 0.634, 0.8838, 0.0364], ["Ge", 0.8725, 0.628, 0.0377], ["Ge", 0.9913, 0.267, 0.9997], ["Ge", 0.2817, 0.9826, 0.9982], ["Ge", 0.0218, 0.7518, 0.0021], ["Ge", 0.2359, 0.5283, 0.0041], ["Ge", 0.5148, 0.21, 0.9941], ["Ge", 0.7285, 0.0159, 0.9801], ["Ge", 0.4893, 0.7588, 1.0], ["Ge", 0.7765, 0.4701, 0.9958], ["O", 0.6983, 0.3499, 0.5985], ["Ca", 0.8703, 0.8482, 0.504], ["O", 0.565, 0.2958, 0.8174], ["O", 0.8831, 0.6436, 0.9302], ["Ca", 0.1672, 0.0014, 0.5027], ["O", 0.3755, 0.8353, 0.8932], ["Ca", 0.9832, 0.0294, 0.8267], ["O", 0.4307, 0.0008, 0.5465], ["O", 0.7247, 0.8777, 0.9521], ["Zr", 0.527, 0.6935, 0.657], ["O", 0.9134, 0.9498, 0.8855], ["Zr", 0.8593, 0.3365, 0.6277], ["O", 0.2625, 0.162, 0.4704], ["O", 0.5543, 0.5358, 0.5602], ["O", 0.7874, 0.9709, 0.5487], ["O", 0.5268, 0.7361, 0.525], ["Ca", 0.6373, 0.8472, 0.5696], ["O", 0.797, 0.23, 0.6761], ["O", 0.5973, 0.9558, 0.8784], ["Ca", 0.2449, 0.1473, 0.7313], ["O", 0.1579, 0.0384, 0.779], ["Ca", 0.0351, 0.0382, 0.9351], ["Zr", 0.8225, 0.9263, 0.753], ["O", 0.3369, 0.1002, 0.6213], ["O", 0.9735, 0.4593, 0.469], ["Ca", 0.0945, 0.5009, 0.6328], ["Ca", 0.3845, 0.6386, 0.5695], ["Ca", 0.8529, 0.6713, 0.6595], ["O", 0.9681, 0.8652, 0.7819], ["Zr", 0.4636, 0.2873, 0.7657], ["O", 0.6693, 0.5875, 0.6417], ["O", 0.704, 0.4903, 0.9493], ["Zr", 0.2751, 0.0684, 0.8285], ["Zr", 0.4862, 0.4418, 0.8419], ["O", 0.3864, 0.5985, 0.636], ["Ca", 0.4506, 0.6409, 0.7572], ["O", 0.1174, 0.4269, 0.8195], ["Zr", 0.3534, 0.9356, 0.5948], ["O", 0.8616, 0.4656, 0.6702], ["O", 0.1659, 0.8555, 0.7171], ["O", 0.6079, 0.5059, 0.8771], ["Ca", 0.4933, 0.4752, 0.9399], ["O", 0.4669, 0.8068, 0.61], ["O", 0.5046, 0.5433, 0.6999], ["O", 0.1561, 0.625, 0.8937], ["O", 0.5191, 0.3095, 0.6632], ["Zr", 0.7462, 0.9607, 0.6597], ["O", 0.3669, 0.388, 0.88], ["O", 0.754, 0.4612, 0.5256], ["Zr", 0.9268, 0.0438, 0.5737], ["Zr", 0.7105, 0.5304, 0.5855], ["Ca", 0.5149, 0.2137, 0.6016], ["O", 0.6201, 0.0768, 0.64], ["O", 0.6342, 0.2871, 0.7387], ["O", 0.3306, 0.2027, 0.7935], ["O", 0.1145, 0.1048, 0.6783], ["O", 0.8915, 0.0996, 0.7456], ["Zr", 0.1161, 0.7689, 0.5851], ["Ca", 0.7483, 0.199, 0.79], ["O", 0.5783, 0.0816, 0.9656], ["Ca", 0.0352, 0.5126, 0.9347], ["O", 0.3883, 0.8739, 0.9776], ["Zr", 0.7728, 0.5505, 0.8953], ["O", 0.107, 0.1074, 0.5787], ["O", 0.6846, 0.8137, 0.6402], ["O", 0.1477, 0.6018, 0.572], ["O", 0.2698, 0.7251, 0.7823], ["Ca", 0.3959, 0.8479, 0.4999], ["O", 0.443, 0.2844, 0.9564], ["O", 0.0249, 0.2859, 0.642], ["O", 0.8226, 0.0923, 0.9467], ["O", 0.5371, 0.5323, 0.465], ["O", 0.8973, 0.442, 0.8783], ["O", 0.4665, 0.9697, 0.4588], ["Zr", 0.3492, 0.7864, 0.8338], ["O", 0.1965, 0.8943, 0.8362], ["O", 0.1214, 0.1569, 0.8574], ["O", 0.7533, 0.6828, 0.5535], ["O", 0.7564, 0.7321, 0.8697], ["O", 0.4624, 0.1235, 0.7276], ["O", 0.6801, 0.0102, 0.7151], ["O", 0.9988, 0.0054, 0.4736], ["Ca", 0.6693, 0.4352, 0.6894], ["O", 0.3671, 0.5992, 0.8476], ["Ca", 0.9674, 0.4969, 0.5304], ["O", 0.2901, 0.4993, 0.9565], ["O", 0.3965, 0.9507, 0.805], ["Zr", 0.1444, 0.8613, 0.7742], ["O", 0.1283, 0.3764, 0.8971], ["O", 0.3887, 0.3513, 0.4433], ["O", 0.9911, 0.8438, 0.9598], ["O", 0.0361, 0.7117, 0.6381], ["O", 0.4274, 0.4586, 0.7839], ["O", 0.3701, 0.0921, 0.8823], ["O", 0.8639, 0.8619, 0.6975], ["Ca", 0.2892, 0.7073, 0.9363], ["Zr", 0.0214, 0.314, 0.8541], ["Zr", 0.9703, 0.1984, 0.7017], ["O", 0.1283, 0.6429, 0.9832], ["O", 0.9014, 0.4833, 0.5938], ["Zr", 0.6337, 0.6108, 0.5063], ["O", 0.0132, 0.8822, 0.5532], ["O", 0.8708, 0.2162, 0.5675], ["O", 0.6027, 0.1349, 0.435], ["O", 0.1124, 0.636, 0.4418], ["Zr", 0.2231, 0.4999, 0.8635], ["O", 0.0728, 0.2166, 0.9594], ["O", 0.2497, 0.0354, 0.9503], ["Ca", 0.1865, 0.4377, 0.7521], ["O", 0.8813, 0.208, 0.8405], ["O", 0.7376, 0.7117, 0.4684], ["O", 0.4574, 0.7791, 0.7038], ["O", 0.9077, 0.3931, 0.979], ["Zr", 0.7356, 0.2842, 0.5326], ["O", 0.222, 0.531, 0.6921], ["O", 0.0683, 0.2915, 0.7343], ["Ca", 0.266, 0.243, 0.9233], ["Ca", 0.7597, 0.09, 0.8835], ["Ca", 0.2552, 0.7266, 0.6787], ["Zr", 0.4524, 0.9756, 0.9137], ["Zr", 0.599, 0.171, 0.6925], ["O", 0.5776, 0.2272, 0.5386], ["O", 0.3354, 0.3357, 0.7221], ["O", 0.8984, 0.0075, 0.6306], ["Zr", 0.367, 0.4375, 0.6723], ["O", 0.867, 0.8663, 0.4343], ["O", 0.2097, 0.8645, 0.6276], ["O", 0.7556, 0.0009, 0.8129], ["O", 0.6912, 0.8221, 0.7713], ["O", 0.4896, 0.6701, 0.9578], ["Zr", 0.8528, 0.8171, 0.9186], ["O", 0.2676, 0.8252, 0.5545], ["O", 0.5202, 0.7564, 0.8157], ["O", 0.2297, 0.8341, 0.4662], ["Ca", 0.4645, 0.1407, 0.4937], ["Zr", 0.6636, 0.8449, 0.8325], ["Ca", 0.5103, 0.9295, 0.7474], ["O", 0.2627, 0.3475, 0.6306], ["Zr", 0.1791, 0.1852, 0.6259], ["Ca", 0.0487, 0.9098, 0.6684], ["O", 0.7659, 0.2523, 0.4749]]}, "definitions": "The barrier for holes is the channel's valence edge less the insulator's, and that for electrons is the insulator's conduction edge less the channel's. By our own rule, the glass's valence edge passes over one filled level for every 20 anions, which in oxides usually puts it 0.2 to 0.7 eV under the highest, and with nitrogen can put it further. Its conduction edge passes over up to as many empty levels that are spread over fewer than ten atoms.", "run_times": ["r²SCAN and HSE06 on the channel's crystal in our DFT code (8 atoms): 44 s on 16 vCPUs (Intel Xeon).", "melt, quench and vibrations of the glass with PET-MAD, 6 runs (105 atoms): 1,659 to 1,747 s each on 4 vCPUs (AMD EPYC).", "r²SCAN relaxation of the glass in our DFT code, 6 runs (105 atoms): 138 to 1,186 s each on 16 vCPUs (AMD EPYC, Intel Xeon).", "levels of the glass in our DFT code, once with HSE06 and twice with dielectric-dependent PBE0, 6 runs (105 atoms): 215 to 471 s each on 16 vCPUs (AMD EPYC, Intel Xeon).", "melt and quench of the insulator on the channel with PET-MAD, 10 runs (229 atoms): 800 to 1,301 s each on 16 vCPUs (AMD EPYC, Intel Xeon).", "r²SCAN relaxation of the stack in our DFT code, 10 runs (229 atoms): 224 to 701 s each on 16 vCPUs (AMD EPYC, Intel Xeon)."]}